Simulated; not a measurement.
{"step": "IrCp(CO)2* → Ir(CO)2* + (Cp)*", "abbreviations": {"Cp": "cyclopentadienyl, C5H5"}, "face": "IrSi(011)", "about": "Part of a network of reactions for the thermal atomic layer deposition of IrSi on itself. The slab was cut from the crystal at rev-vdW-DF2's lattice (a = 5.556, b = 3.295, c = 6.265 Å), and is 7.4 Å thick, with its lowest 50% of atoms held and Si outermost. In rev-vdW-DF2 it had the lowest surface energy, by only 1 to 3%, of 38 endings of 9 low-index faces that aren't polar, each in its smallest cell, at chemical potentials midway between those of the film's equilibria with its two neighbouring solids. In rev-vdW-DF2's tests of this slab with Cl, CO and an adatom, a finer k-mesh than the energies' moved an energy of adsorption by up to 0.03 eV (1.6%), and more held layers by 0.07 eV (4.1%), where the percentages are of those energies' mean size.", "method": "Plane-wave PAW DFT in our DFT code. rev-vdW-DF2 made the structures and vibrations, from starts that learned potentials proposed, and r²SCAN+rVV10, optB88-vdW and RPBE are single points on those structures. optB88-vdW is close kin to rev-vdW-DF2, so their agreement shows little, and RPBE has no dispersion, so it binds large fragments too weakly. A star marks what is adsorbed. Each fragment is alone in its cell on a clean face, where a film that grows is crowded and rough. Energies are electronic, with no zero-point energy unless they say so. The slab is Ir48Si48, with its lowest 48 atoms held, in a cell of 1.57 nm² by 25 Å, with a dipole correction. Its k-mesh is 2×2 shifted for structures and 2×2 shifted for energies, which are extrapolated from a Gaussian smearing of 0.2 eV. Each energy had a search for lower electronic states. rev-vdW-DF2's also tested for a magnet, and the other methods have spin only where it found one. Wavenumbers are with the slab held still, so by the reduced mass the stretch of a bond to one of its atoms is too low, by up to about half where that atom is much the lighter. Reactants and products are each at their lowest found, and apart, from runs that aren't among those timed here. For a metal complex that any cycle doses, a whole silane, H2, O2, O3 and N2O, that is only among the forms in which it lands from the gas. Free molecules and solids were relaxed in rev-vdW-DF2 too, in cells and meshes of their own, and each method has one cutoff for them and the slab. Atoms count as bonded within 1.22 times the sum of their covalent radii plus 0.1 Å, and hollows of different stacking aren't told apart.", "search": "The learned potential PET-MAD began 32 scans, and refined the lowest, which it also tried at 24 other places. Another learned potential climbed from 32 copies of the lowest tops. DFT tried 1 of the lowest paths, and a lower one may exist. Moves between sites and conformers are taken to be faster than the step. One calculator jumped between all these structures, which is the likely cause of any warning on its trajectory's energy.", "known_errors": ["Against 15 barriers of small molecules on Ru, Rh, Ir and NiAl, derived from measurements (three are those of functionals that match molecular beams, one of them RPBE), the mean absolute error was 0.41 eV (46% of the mean size) in rev-vdW-DF2, 0.50 (55%) in r²SCAN+rVV10, 0.35 (39%) in optB88-vdW and 0.16 (18%) in RPBE. On average rev-vdW-DF2 put the 7 from the gas 0.56 eV (77%) too low, the 5 splittings on the surface 0.29 eV (31%) too low and the 3 recombinations 0.28 eV (22%) too high. In rev-vdW-DF2, 29 differences between them of over 0.2 eV (0.87 on average) were 58% off, and 86% had the right sign. So rev-vdW-DF2 missed our pass mark (0.2 eV and 25%, with differences under 50% off and 85% right in sign). RPBE met it. Trends between faces are barely tested. No measured case had a halogen, a precursor or a large ligand, or was on Mo or a silicide.", "In all 26 whole reactions that were checked against tabulated enthalpies (of metal halides, carbonyls and RuO₄), all four methods put the way from the gaseous precursor to the film too far uphill, by a mean 1.6 to 1.9 eV a molecule (47% to 57% of the mean size). Their spread doesn't show this error, and how it's shared among the steps is unknown.", "A random 162 steps were searched again on PET-MAD alone, about three times as hard and from another seed. In rev-vdW-DF2 its top was over 0.1 eV lower (about 14% of a typical barrier) in 24, and that much higher in 11. Only 10 of the lower ones were converged saddles that lead to the products, and those were at most 0.5 eV lower.", "As a test of the program alone, VASP made r²SCAN+rVV10 single points on the same structures for 1099 steps of smaller fragments without spin. Its barriers differed from our DFT code's by a mean 0.004 eV (0.6% of their mean size), and by at most 0.03."], "outcome": "The top is a saddle that was converged on DFT's forces, with a negative curvature along its mode. DFT relaxations from its two sides gave the structures before and after it. Those could stop at 0.05 eV/Å, so either may be a shelf and no true minimum.", "top_above_the_reactants_eV": {"rev-vdW-DF2": 0.27, "r²SCAN+rVV10": 0.46, "optB88-vdW": 0.08, "RPBE": 0.03, "range": "0.43 eV, 205% of their mean size (0.38 eV without RPBE)"}, "top_above_the_free_molecule_eV": {"rev-vdW-DF2": -2.15, "r²SCAN+rVV10": -2.6, "optB88-vdW": -1.96, "RPBE": -0.25, "range": "2.35 eV, 135% of their mean size (0.64 eV without RPBE)", "signs": "agree"}, "reaction_energy_eV": {"rev-vdW-DF2": -0.82, "r²SCAN+rVV10": -0.71, "optB88-vdW": -1.1, "RPBE": -1.32, "range": "0.61 eV, 62% of their mean size (0.39 eV without RPBE)", "signs": "agree"}, "rates": {"about": "By transition-state theory, at kT/h over the highest in free energy of the top and the two sides, with no tunnelling, diffusion or count of equivalent paths. Where two fragments meet, a constant is per site, and is to be multiplied by both coverages. The adsorbate's atoms vibrate harmonically on a rigid slab, with imaginary modes and those under 50 cm⁻¹ raised to that, which understates the entropy of what is loosely bound.", "°C": [200, 300, 400], "forward": {"rev-vdW-DF2_zero_point_change_to_the_top_eV": -0.05, "rev-vdW-DF2_prefactor_over_the_top_at_300_°C_per_s": "3.4e+14", "log10_rate_constant_per_s": {"rev-vdW-DF2": [12.1, 12.6, 13.0], "r²SCAN+rVV10": [10.0, 10.9, 11.5], "optB88-vdW": [13.0, 13.1, 13.1], "RPBE": [13.0, 13.1, 13.1], "range": [3.0, 2.2, 1.6], "range_without_RPBE": [3.0, 2.2, 1.6]}}, "backward": {"rev-vdW-DF2_zero_point_change_to_the_top_eV": -0.04, "rev-vdW-DF2_prefactor_over_the_top_at_300_°C_per_s": "4.0e+12", "log10_rate_constant_per_s": {"rev-vdW-DF2": [1.3, 3.3, 4.7], "r²SCAN+rVV10": [0.5, 2.6, 4.1], "optB88-vdW": [-0.7, 1.3, 2.8], "RPBE": [-3.1, -0.6, 1.1], "range": [4.4, 3.9, 3.6], "range_without_RPBE": [2.0, 2.0, 1.9]}}, "from_the_gas": {"about": "Of an ideal gas that is trapped at every collision, and then either leaves or takes this step, on 15 sites a nm².", "collisions_per_site_and_s_at_10_Pa": [4600.0, 4100.0, 3800.0], "log10_chance_per_collision": {"rev-vdW-DF2": [0.0, 0.0, 0.0], "r²SCAN+rVV10": [0.0, 0.0, 0.0], "optB88-vdW": [0.0, 0.0, 0.0], "RPBE": [-4.7, -5.1, -5.4], "range": [4.7, 5.1, 5.4], "range_without_RPBE": [0.0, 0.0, 0.0]}}}, "in_rev-vdW-DF2": {"apart": {"IrCp(CO)2*": "Ir to 2 Ir and 2 Si; C to 1 Si (×2); C to 1 Ir (×2); C to 1 Ir and 1 Si; O to 1 Si", "Ir(CO)2*": "Ir to 4 Ir and 2 Si", "(Cp)*": "C to 1 Ir; C to 1 Si (×2)"}, "along_the_path": {"before": {"eV_against_the_top_on_the_structures_mesh": -0.1, "parting_Ir1–C2_Å": 2.22, "bonded": "Ir to 3 Ir and 2 Si; C to 1 Si (×2); C to 1 Ir"}, "top": {"eV_against_the_top_on_the_structures_mesh": 0.0, "parting_Ir1–C2_Å": 2.6, "bonded": "Ir to 3 Ir and 2 Si; C to 1 Si (×3); C to 1 Ir"}, "after": {"eV_against_the_top_on_the_structures_mesh": -1.02, "parting_Ir1–C2_Å": 3.82, "bonded": "Ir to 4 Ir and 2 Si; C to 1 Si; C to 1 Ir"}}, "at_the_top": {"bonds_to_the_slab_Å": {"Ir1–Si(s)": [2.6, 2.82], "Ir1–Ir(s)": [2.8, 2.83, 2.9], "C4–Si(s)": [1.92], "C6–Ir(s)": [2.36], "C8–Si(s)": [2.42], "C10–Si(s)": [1.99]}, "own_bonds_Å": {"C2–C4": 1.51, "C4–C6": 1.52, "C6–C8": 1.4, "C2–C10": 1.5, "C8–C10": 1.5, "Ir1–C12": 1.87, "C12–O13": 1.16, "Ir1–C14": 1.89, "C14–O15": 1.16}, "bader_charge_e": -1.15, "bader_charges_e": {"Ir1": 0.2, "C2": -0.05, "C4": -0.57, "C6": -0.09, "C8": -0.1, "C10": -0.5, "C12": 0.94, "O13": -1.11, "C14": 0.92, "O15": -1.11}, "work_function_eV": {"clean": 4.95, "with_it": 4.66}, "d_band_centre_of_the_bonded_atoms_when_clean_eV": -2.13, "largest_move_of_a_slab_atom_Å": 0.25, "wavenumbers_cm-1": "147i 45 57 69 77 88 91 116 149 213 225 275 358 366 437 465 481 492 509 564 616 710 731 745 762 851 884 906 919 938 977 1026 1055 1172 1229 1245 1304 1392 1958 1986 2988 3030 3082 3091 3109", "structure_Å": "Ir1 0.00 0.00 1.14; C2 -2.31 0.31 2.29; H3 -1.78 0.24 3.24; C4 -2.87 1.66 1.92; H5 -2.62 2.46 2.64; C6 -4.34 1.42 1.65; H7 -5.08 2.22 1.73; C8 -4.64 0.07 1.86; H9 -5.64 -0.35 1.94; C10 -3.38 -0.72 2.06; H11 -3.41 -1.56 2.76; C12 -0.02 -1.49 2.27; O13 -0.05 -2.35 3.04; C14 0.56 1.43 2.23; O15 0.92 2.21 3.01; Si(s) 0.48 0.19 -1.63; Ir(s) -1.83 -0.13 -1.02; Ir(s) 0.16 -2.08 -0.72; Ir(s) -0.10 2.34 -0.57; Si(s) 2.20 -0.87 0.07; Si(s) -2.37 2.04 0.11; Ir(s) -4.48 0.86 -0.63; Si(s) -3.58 -1.31 0.17"}}, "doubts": ["Some of these results are doubtful; see the notes after them."], "notes_on_the_results": {"doubts": ["IrCp(CO)2* has a ring that lies on the slab, and holds its Ir by only one carbon, so it's well on the way to splitting."]}, "run_times": ["a search for a fragment's poses with the learned potential PET-MAD (111 atoms): 1,292 s on 16 vCPUs (Intel Xeon).", "a search for a step's saddles with the learned potential PET-MAD (111 atoms): 1,627 s on 16 vCPUs (Intel Xeon).", "rev-vdW-DF2 search for a saddle and its ends in our DFT code, with the learned potential PET-MAD choosing the steps (111 atoms): 730 s on 16 vCPUs (Intel Xeon).", "rev-vdW-DF2 relaxation of a slab in our DFT code (96 atoms): 55 s on 16 vCPUs (AMD EPYC).", "rev-vdW-DF2 single point on a slab in our DFT code, with a search for lower electronic states, 3 runs (96 to 111 atoms): 29 to 295 s each on 16 vCPUs (AMD EPYC).", "r²SCAN+rVV10 single point on a slab in our DFT code, with a search for lower electronic states, 2 runs (96 to 111 atoms): 116 to 266 s each on 16 vCPUs (AMD EPYC, Intel Xeon).", "optB88-vdW single point on a slab in our DFT code, with a search for lower electronic states, 2 runs (96 to 111 atoms): 31 to 86 s each on 16 vCPUs (AMD EPYC).", "RPBE single point on a slab in our DFT code, with a search for lower electronic states, 2 runs (96 to 111 atoms): 21 to 80 s each on 16 vCPUs (AMD EPYC, Intel Xeon).", "searches for saddles and their ends with a learned potential, and not DFT (111 atoms): 10 s on one shared H100.", "rev-vdW-DF2 force constants of an adsorbate by finite differences in our DFT code, 3 runs (111 atoms): 553 to 1,090 s each on 16 vCPUs (AMD EPYC)."]}